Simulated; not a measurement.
{"formula": "FePtPaO6", "space_group": "P-31c", "property": "magnetic ground state among collinear orders", "method": {"name": "r²SCAN+U (U = 2.5 eV on Fe)", "program": "dft", "known_error": "On oxides and halides with a U in our tests, it told rightly whether a magnet has a net moment or is an antiferromagnet in 158 of 184, missed measured ordered moments by 0.3 μB on average, and gave an order to 10 of 11 that really have none."}, "notes": ["The moments are spins alone, and a site's is that within a sphere whose radius is about 0.4 of its atom's shortest bond.", "The values with spin–orbit coupling rest on a further run, with no atom moved and the spins started along c. All the others leave it out.", "Few compounds of Pa have been made, so a missing competing phase is likelier than usual.", "In our tests on oxides, the gap in r²SCAN with a U missed measured ones by 0.5 eV on average, and was about as often too wide as too narrow."], "caution": "Some of these results are doubtful; see the notes after them.", "structure": {"cell": {"a": 5.271, "c": 8.957}, "sites": [["Fe", "2b", 0, 0, 0], ["Pt", "2c", "1/3", "2/3", 0.25], ["Pa", "2d", "2/3", "1/3", 0.25], ["O", "12i", 0.0227, 0.3382, 0.1238]], "relaxed_in": "r²SCAN+U (U = 2.5 eV on Fe)", "starting_structure": "a calculated one from the Alexandria database"}, "values": {"magnetic_order": "antiferromagnetic", "kind_of_order_is_decided_in_this_method": true, "net_moment_μB_per_formula_unit": 0.0, "site_moments_μB": {"Fe": [4.02, -4.02], "O": [0.07, -0.07]}, "with_spin_orbit": {"sizes_of_spin_moments_μB": {"Fe": 4.02}}, "without_it_on_the_same_k_points": {"sizes_of_spin_moments_μB": {"Fe": 4.02}}, "list_of_orders": [{"order": "the ground state's order (spins opposed in all of the Fe–Fe pairs at 4.48 Å and none at 5.27 Å)", "energy_meV_per_magnetic_atom": -26}, {"order": "spins opposed in half of the Fe–Fe pairs at 4.48 Å and 2/3 at 5.27 Å", "energy_meV_per_magnetic_atom": -20}, {"order": "spins opposed in all of the Fe–Fe pairs at 4.48 Å and 2/3 at 5.27 Å", "energy_meV_per_magnetic_atom": -16.2}, {"order": "spins opposed in none of the Fe–Fe pairs at 4.48 Å and 2/3 at 5.27 Å", "energy_meV_per_magnetic_atom": -14.6}, {"order": "parallel spins", "energy_meV_per_magnetic_atom": 0}]}, "ground_state": {"method": "r²SCAN+U", "program": "dft", "energy_above_hull_meV_per_atom": 135}, "notes_on_the_results": {"notes": ["By their coarse meshes of k-points, the list's energies can be several meV off.", "Spins are opposed in all of the Fe–Fe pairs at 4.48 Å and in none at 5.27 Å. The spins form alternating (001) layers, 4.5 Å apart.", "This is the lowest state found from eight collinear starts. The list's distances and energies, per Fe, are from rougher runs with fewer k-points, on the structure relaxed from parallel spins. With the full k-points, and relaxed only where that promised a gain, this state lies 26 meV per Fe below parallel spins. Relaxing this order promised next to no gain, so its structure is the one to which the parallel start relaxed. The list leaves out further states, from −13.1 up."]}}